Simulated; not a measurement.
{"property": "hyperfine couplings of a paramagnetic defect, as ESR and ENDOR would see them", "host": "zinc-blende GaAs", "formula": "GaAs", "defect": "a vacancy of Ga next to an interstitial H", "symbol": "v_Ga–H_i", "charge": 0, "spin_S": "1", "method": "Every coupling is calculated by DFT, and not measured, in the plane-wave PAW program VASP 6.6.1 (a patched build), with the tensors as in Szász, Hornos, Marsman and Gali (Phys. Rev. B 88, 075202). Each is under its method's name: the screened hybrid HSE06; DD-PBE0, an unscreened hybrid with a share of 1/ε∞ = 0.086 of exact exchange (with ε∞ from r²SCAN in our DFT code); the meta-GGA r²SCAN; or the GGA PBEsol. With less exact exchange a trapped carrier tends to spread further. The cell has 216 sites, on r²SCAN's lattice from our DFT code, with one mean-value k-point, a cutoff of 400 eV and the PAW files As_GW, Ga_GW and H. The starting structure and the spin came from an earlier search over sites, shapes and spins, in r²SCAN and HSE06 in our DFT code. HSE06 relaxed it at that spin, aiming at forces under 0.05 eV/Å. Each method was then made self-consistent at that one structure and spin, from HSE06's orbitals. To show the one k-point's error, which is probably smaller in the hybrids, PBEsol was also run on a 2×2×2 Monkhorst–Pack mesh. It leaves out the frozen core's polarisation at As and Ga. No quadrupole coupling is given for Ga, as the field gradient there depends too much on the PAW file or on spin–orbit coupling. No zero-field splitting is given, since this method can't give one for spins on heavier atoms or on separate anions. The calculation is scalar-relativistic, with no spin–orbit coupling, and so has no g shift and no orbital term. It has no vibrations either. Nuclear spins, moments and abundances are from EasySpin's table, after Stone (IAEA INDC(NDS)-0658 and 0650).", "lab_check": "For nuclei other than transition-metal guests' own, the method passed its check against 73 measured couplings of 45 centres: HSE06's median error in a coupling's size was 7%, with 65 within 30%. DD-PBE0's was 7%, r²SCAN's 10% and PBEsol's 19%. HSE06's median error in 16 measured quadrupole couplings' sizes was 8%, and 58 of 71 centres had the point group of their source's model. Signs weren't checked, and many of the measured values were read from abstracts or from others' tables. Another 8 measured centres have no finished calculation.", "known_error": "In tests in HSE06 on a few centres, the largest coupling of the atom with the most spin changed by up to 7% in a cell twice as large (5 centres, in SiC, AlN, Si₃N₄ and HfO₂), by up to 3% with a higher cutoff and finer grids (9 centres), and by under 1% when relaxed further (10). In the first two of those tests, weaker couplings changed by up to 11% and 6%. All of those were at the Γ point. For five more centres in smaller cells of InGaZnO₄, In₂O₃ and ZnO, three of them at a mean-value point, the higher cutoff and finer grids changed none by over 4%. In narrower gaps the spin reaches further, and the errors are larger: for Se⁺ in Si, in PBEsol, 512 sites on a mesh changed the nearest Si's coupling by about 20%, and a weaker one by over a factor of two. Each PAW file was tested on a few small radicals or free ions, against all-electron X2C in PySCF in the same functional, with the coupling's operator by our own code. Each isotope below has VASP's error in a for the worst test with s-like spin, and for the worst with pure p or d spin, whose a comes from polarisation alone, where there was such a test. Those errors are percentages of the all-electron HSE06 value, and a positive one lies on the side away from zero. With p or d spin, much of r²SCAN's and PBEsol's difference from HSE06 in a is this error in the core's treatment, so b and the atoms' spins compare the functionals more fairly. The field gradients weren't tested in that way. Quadrupole couplings of B, Zn, Ga, Ge and In may be somewhat off. Searching 61 defects again, with three times the random moves, found a lower state at 7 of their 183 stable charges (4%).", "definitions": "Couplings are for H = S·A·I, with the state's whole spin S, and include the sign of the isotope's magnetic moment. The isotropic part a is the contact term. The axial part b is half of the dipolar principal value of largest size, so an axial tensor has a + 2b along its axis and a − b across it. At g = 2, 28.0 MHz splits a line by 1 mT. Vzz is the electric field gradient's principal value of largest size, and η is |Vxx − Vyy|/|Vzz|. In the methods other than HSE06, b and Vzz are from the principal values whose axes lie nearest to HSE06's. An atom's spin is the net spin, in electrons, of all the space that is nearer to it than to any other atom, so a vacancy's is shared among its neighbours. The parts by angular momentum are those within its PAW sphere, which misses much of a diffuse orbital and can take in some of a neighbour's. Places are in Å from the defect's middle. They and the axes are in the Cartesian frame of the primitive cell below. A small v is a vacancy.", "notes": ["Another state, with Sz = 0, was relaxed too, and in HSE06 lies 0.00 eV below this one, which is too close to tell which is the ground state. That one has opposed spins, and so is a mixture of spin states, whose own energies usually lie further apart.", "In PBEsol and PBEsol on the mesh a level is partly filled, or a filled one lies above an empty one, so there the state isn't a gapped ground state at this spin."], "structure_in_HSE06": {"in_words": "One H lies between the sites, with 1 As at 1.51 Å. A 4-fold site of Ga is empty, 1.14 Å from the H.", "atoms_as_element_x_y_z_spin": ["H -0.32 -0.33 0.33 0.04", "As -1.20 -1.20 1.20 0.01", "As -0.90 1.62 -1.62 0.25", "As 1.68 1.73 0.99 0.45", "As 1.69 -1.00 -1.73 0.45", "Ga 0.34 -2.55 2.55 0.00", "Ga -2.55 0.35 2.54 0.00", "Ga -2.55 -2.54 -0.36 0.00"]}, "spin_on_all_atoms_by_element": {"HSE06": {"As": 1.69, "Ga": 0.27, "H": 0.04}, "DD-PBE0": {"As": 1.66, "Ga": 0.3, "H": 0.03}, "r²SCAN": {"As": 1.7, "Ga": 0.27, "H": 0.03}, "PBEsol": {"As": 1.63, "Ga": 0.34, "H": 0.03}, "PBEsol on the mesh": {"As": 1.63, "Ga": 0.34, "H": 0.03}}, "isotopes": {"¹H": {"I": "1/2", "γ/2π_MHz/T": 42.577, "natural_abundance_percent": 99.9885, "tests_on_radicals": {"with s-like spin": {"all_electron_a_in_HSE06_MHz": 1440, "VASP's_error_percent": {"HSE06": 0, "r²SCAN": 1, "PBEsol": 0}}}}, "⁷⁵As": {"I": "3/2", "γ/2π_MHz/T": 7.315, "Q_barn": 0.314, "natural_abundance_percent": 100.0, "tests_on_radicals": {"with s-like spin": {"all_electron_a_in_HSE06_MHz": 1127, "VASP's_error_percent": {"HSE06": 2, "r²SCAN": -3, "PBEsol": 3}}, "with pure p spin": {"all_electron_a_in_HSE06_MHz": -25.0, "VASP's_error_percent": {"HSE06": 43, "r²SCAN": 218, "PBEsol": -30}}, "VASP's_error_in_b_in_HSE06_percent": 1}}, "⁶⁹Ga": {"I": "3/2", "γ/2π_MHz/T": 10.248, "Q_barn": 0.171, "natural_abundance_percent": 60.108, "tests_on_radicals": {"with s-like spin": {"all_electron_a_in_HSE06_MHz": 1783, "VASP's_error_percent": {"HSE06": 1, "r²SCAN": -4, "PBEsol": 1}}, "with pure p spin": {"all_electron_a_in_HSE06_MHz": -310, "VASP's_error_percent": {"HSE06": 6, "r²SCAN": 39, "PBEsol": 2}}, "VASP's_error_in_b_in_HSE06_percent": 3}}}, "about_the_shells": "No symmetry was imposed on the runs. The approximate point group has those of the crystal's operations that keep the nearby atoms within 0.07 Å (0.2 Å in a flexible network, if its bonds match), and the main spins and their couplings within 15%, in HSE06 or on a mesh if one was run. Spins and tensors are averaged over it, since the supercell and its k-point often have less symmetry than the defect. Where they split like nuclei by more than that, the group found is too low. A shell is the nuclei of one element that lie about as far from the defect's middle and whose principal values match within about 5% of the largest, by symmetry or by chance. Its values are their mean, and its place, neighbours and axis are those of one of them. Only the defect's own atoms, those with the most spin and the most strongly coupled are given, and none that lies nearly as close to the defect's image in the next cell. The values are for one frozen structure, whose spin can be gathered on fewer atoms than ESR finds. A real centre that hops or tunnels between like distortions shows their average, and one on another of the host's sites may differ.", "approximate_point_group": "Cs", "shells": [{"nucleus": "¹H", "count": 1, "role": "the defect's own", "place_Å": "-0.32 -0.33 0.33", "from_the_nearest_atom_with_the_most_spin_Å": 2.95, "neighbours": "1 As at 1.51 Å", "spin_on_each_atom": {"HSE06": 0.04, "DD-PBE0": 0.034, "r²SCAN": 0.034, "PBEsol": 0.027, "PBEsol on the mesh": 0.027}, "spin_in_its_sphere_in_HSE06": {"s": 0.001}, "isotropic_a_MHz": {"HSE06": 1.12, "DD-PBE0": 1.24, "r²SCAN": 1.65, "PBEsol": 1.76, "PBEsol on the mesh": 0.78}, "axial_b_MHz": {"HSE06": 0.7, "DD-PBE0": 0.62, "r²SCAN": 0.68, "PBEsol": 0.52, "PBEsol on the mesh": 0.46}, "principal_values_in_HSE06_MHz": [2.53, 0.79, 0.05], "axis_of_b_in_HSE06": "0.78 0.44 -0.44"}, {"nucleus": "⁷⁵As", "count": 2, "role": "the one with the most spin in HSE06", "place_Å": "1.68 1.73 0.99", "neighbours": "3 Ga at 2.44 to 2.46 Å", "spin_on_each_atom": {"HSE06": 0.446, "DD-PBE0": 0.359, "r²SCAN": 0.381, "PBEsol": 0.277, "PBEsol on the mesh": 0.272}, "spin_in_its_sphere_in_HSE06": {"s": 0.018, "p": 0.23}, "isotropic_a_MHz": {"HSE06": 157, "DD-PBE0": 117, "r²SCAN": 138, "PBEsol": 102, "PBEsol on the mesh": 106}, "axial_b_MHz": {"HSE06": 74.8, "DD-PBE0": 59.1, "r²SCAN": 63.8, "PBEsol": 44.1, "PBEsol on the mesh": 42.8}, "principal_values_in_HSE06_MHz": [307, 84.5, 80.4], "axis_of_b_in_HSE06": "0.57 0.56 0.60", "quadrupole_coupling_eQVzz/h_MHz": {"HSE06": 80.6, "DD-PBE0": 45.0, "r²SCAN": 48.1, "PBEsol": 15.3, "PBEsol on the mesh": 22.9}, "η_in_HSE06": 0.24}, {"nucleus": "⁷⁵As", "count": 1, "caution": "Some of these results are doubtful; see the notes after them.", "place_Å": "-0.90 1.62 -1.62", "from_the_nearest_atom_with_the_most_spin_Å": 3.68, "neighbours": "3 Ga at 2.44 to 2.47 Å", "spin_on_each_atom": {"HSE06": 0.245, "DD-PBE0": 0.194, "r²SCAN": 0.204, "PBEsol": 0.123, "PBEsol on the mesh": 0.174}, "spin_in_its_sphere_in_HSE06": {"s": 0.021, "p": 0.125, "d": 0.001}, "isotropic_a_MHz": {"HSE06": 220, "DD-PBE0": 161, "r²SCAN": 185, "PBEsol": 103, "PBEsol on the mesh": 129}, "axial_b_MHz": {"HSE06": 39.9, "DD-PBE0": 29.8, "r²SCAN": 32.3, "PBEsol": 16.8, "PBEsol on the mesh": 25.8}, "principal_values_in_HSE06_MHz": [300, 182, 179], "axis_of_b_in_HSE06": "0.69 -0.51 0.51", "quadrupole_coupling_eQVzz/h_MHz": {"HSE06": 42.4, "DD-PBE0": 33.8, "r²SCAN": 32.3, "PBEsol": 25.1, "PBEsol on the mesh": 15.6}, "η_in_HSE06": 0.76, "notes_on_the_results": {"caution": ["Between the one k-point and the mesh, PBEsol differs by over a third in this shell's quadrupole coupling, so every method is rough there."]}}, {"nucleus": "⁷⁵As", "count": 2, "place_Å": "4.55 1.75 3.90", "from_the_nearest_atom_with_the_most_spin_Å": 4.08, "neighbours": "4 Ga at 2.45 to 2.48 Å", "spin_on_each_atom": {"HSE06": 0.045, "DD-PBE0": 0.044, "r²SCAN": 0.045, "PBEsol": 0.039, "PBEsol on the mesh": 0.039}, "spin_in_its_sphere_in_HSE06": {"s": 0.002, "p": 0.025}, "isotropic_a_MHz": {"HSE06": 13.3, "DD-PBE0": 9.89, "r²SCAN": 14.3, "PBEsol": 9.43, "PBEsol on the mesh": 8.33}, "axial_b_MHz": {"HSE06": 8.76, "DD-PBE0": 8.24, "r²SCAN": 8.64, "PBEsol": 6.85, "PBEsol on the mesh": 6.84}, "principal_values_in_HSE06_MHz": [30.8, 4.84, 4.28], "axis_of_b_in_HSE06": "0.63 0.47 0.62", "quadrupole_coupling_eQVzz/h_MHz": {"HSE06": 16.3, "DD-PBE0": 12.8, "r²SCAN": 13.2, "PBEsol": 9.18, "PBEsol on the mesh": 10.1}, "η_in_HSE06": 0.45}, {"nucleus": "⁶⁹Ga", "count": 2, "place_Å": "3.13 3.16 -0.35", "from_the_nearest_atom_with_the_most_spin_Å": 2.44, "neighbours": "4 As at 2.44 to 2.47 Å", "spin_on_each_atom": {"HSE06": 0.01, "DD-PBE0": 0.011, "r²SCAN": 0.008, "PBEsol": 0.012, "PBEsol on the mesh": 0.01}, "spin_in_its_sphere_in_HSE06": {"s": -0.004, "p": 0.002, "d": 0.007}, "isotropic_a_MHz": {"HSE06": -27.8, "DD-PBE0": -20.4, "r²SCAN": -21.7, "PBEsol": -12.5, "PBEsol on the mesh": -11.0}, "axial_b_MHz": {"HSE06": 1.72, "DD-PBE0": 1.71, "r²SCAN": 1.6, "PBEsol": 1.52, "PBEsol on the mesh": 1.05}, "principal_values_in_HSE06_MHz": [-30.3, -28.7, -24.3], "axis_of_b_in_HSE06": "0.65 0.67 -0.36"}, {"nucleus": "⁷⁵As", "count": 2, "place_Å": "1.74 -3.90 -4.57", "from_the_nearest_atom_with_the_most_spin_Å": 4.06, "neighbours": "4 Ga at 2.45 to 2.47 Å", "spin_on_each_atom": {"HSE06": 0.047, "DD-PBE0": 0.048, "r²SCAN": 0.048, "PBEsol": 0.046, "PBEsol on the mesh": 0.039}, "spin_in_its_sphere_in_HSE06": {"s": 0.001, "p": 0.028}, "isotropic_a_MHz": {"HSE06": 8.0, "DD-PBE0": 5.6, "r²SCAN": 10.4, "PBEsol": 7.07, "PBEsol on the mesh": 8.49}, "axial_b_MHz": {"HSE06": 9.45, "DD-PBE0": 9.24, "r²SCAN": 9.49, "PBEsol": 8.19, "PBEsol on the mesh": 6.81}, "principal_values_in_HSE06_MHz": [26.9, -1.7, -1.21], "axis_of_b_in_HSE06": "-0.35 0.64 0.69", "quadrupole_coupling_eQVzz/h_MHz": {"HSE06": 15.7, "DD-PBE0": 12.7, "r²SCAN": 13.0, "PBEsol": 8.29, "PBEsol on the mesh": 7.97}, "η_in_HSE06": 0.49}, {"nucleus": "⁶⁹Ga", "count": 2, "caution": "Some of these results are doubtful; see the notes after them.", "place_Å": "0.32 3.15 2.46", "from_the_nearest_atom_with_the_most_spin_Å": 2.45, "neighbours": "4 As at 2.45 to 2.47 Å", "spin_on_each_atom": {"HSE06": 0.019, "DD-PBE0": 0.02, "r²SCAN": 0.018, "PBEsol": 0.022, "PBEsol on the mesh": 0.021}, "spin_in_its_sphere_in_HSE06": {"s": -0.003, "p": 0.009, "d": 0.009}, "isotropic_a_MHz": {"HSE06": -21.1, "DD-PBE0": -13.5, "r²SCAN": -14.4, "PBEsol": -4.03, "PBEsol on the mesh": -0.77}, "axial_b_MHz": {"HSE06": 3.38, "DD-PBE0": 3.19, "r²SCAN": 3.12, "PBEsol": 2.94, "PBEsol on the mesh": 2.64}, "principal_values_in_HSE06_MHz": [-25.3, -23.7, -14.3], "axis_of_b_in_HSE06": "-0.47 0.61 0.64", "notes_on_the_results": {"caution": ["Between the one k-point and the mesh, PBEsol differs by over a third in this shell's largest hyperfine coupling, so every method is rough there."]}}, {"nucleus": "⁷⁵As", "count": 2, "place_Å": "4.56 -1.08 -4.58", "from_the_nearest_atom_with_the_most_spin_Å": 4.04, "neighbours": "4 Ga at 2.45 to 2.47 Å", "spin_on_each_atom": {"HSE06": 0.041, "DD-PBE0": 0.042, "r²SCAN": 0.043, "PBEsol": 0.04, "PBEsol on the mesh": 0.034}, "spin_in_its_sphere_in_HSE06": {"s": 0.001, "p": 0.024}, "isotropic_a_MHz": {"HSE06": 6.79, "DD-PBE0": 4.55, "r²SCAN": 8.56, "PBEsol": 5.48, "PBEsol on the mesh": 6.42}, "axial_b_MHz": {"HSE06": 8.22, "DD-PBE0": 8.24, "r²SCAN": 8.46, "PBEsol": 7.23, "PBEsol on the mesh": 5.99}, "principal_values_in_HSE06_MHz": [23.2, -1.59, -1.27], "axis_of_b_in_HSE06": "-0.62 0.36 0.69", "quadrupole_coupling_eQVzz/h_MHz": {"HSE06": 11.0, "DD-PBE0": 9.38, "r²SCAN": 9.6, "PBEsol": 6.38, "PBEsol on the mesh": 4.48}, "η_in_HSE06": 0.76}], "agreement_between_methods": {"about": "Each is against HSE06. The overlap is 1 − Σ|s − s′|/Σ(|s| + |s′|) over all atoms, and is 1 where their spins are the same. The counts and the mean are over the shells above that have a principal value of 5 MHz or more in HSE06, and the mean is of the changes' sizes, in the principal value whose axis lies nearest to that of HSE06's largest.", "DD-PBE0": {"overlap_of_the_atoms'_spins": 0.87, "shells_with_the_same_sign_of_a": "7 of 7", "same_strongest_shell": true, "mean_change_in_the_largest_principal_value_percent": 20}, "r²SCAN": {"overlap_of_the_atoms'_spins": 0.9, "shells_with_the_same_sign_of_a": "7 of 7", "same_strongest_shell": true, "mean_change_in_the_largest_principal_value_percent": 14}, "PBEsol": {"overlap_of_the_atoms'_spins": 0.73, "shells_with_the_same_sign_of_a": "7 of 7", "same_strongest_shell": true, "mean_change_in_the_largest_principal_value_percent": 38}}, "host_crystal": {"space_group": "F-43m", "primitive_cell_Å": ["2.8340 -2.8341 0.0000", "-2.8340 0.0000 -2.8340", "2.8340 2.8341 0.0000"], "supercell_matrix": [[3, 6, 3], [3, 0, 3], [3, 0, -3]], "nearest_image_Å": 17}, "run_times": ["a rough start in PBEsol or PBEsol+U, an HSE06 relaxation, and the couplings in HSE06 and then in the three other methods, and in PBEsol on a mesh, in VASP (216 atoms): 8,381 s on 32 vCPUs (AMD EPYC).", "a rough start in PBEsol or PBEsol+U and an HSE06 relaxation of the other state, in VASP (216 atoms): 5,955 s on 32 vCPUs (Intel Xeon)."]}